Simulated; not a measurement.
{"formula": "Ba2MgB2S6", "space_group": "C2/m", "property": "relaxed structure and formation energy", "method": {"name": "r²SCAN", "program": "dft", "known_error": "On compounds other than oxides and halides in our tests, it missed measured formation enthalpies by 0.06 eV per atom and volumes by 1.6% on average. Its competing phases and elements may have used any of our builds. Put on one zero, their energies agreed within 0.13 meV per atom in nine of ten, but about one magnetic run in fifty ended in another state."}, "notes": ["A learned potential took the relaxation's first steps, and DFT finished it. No distortion of lower symmetry was looked for, except any that an order of spins or orbitals brings, so the crystal may be unstable against one.", "The hull is built from a list of measured and predicted phases of these elements, in the same method. Most of those were relaxed by a learned potential and then loosely by DFT, which in a few left the potential's cell as it was.", "A label such as S1 counts that element's sites, in the structure's order.", "Our list of phases has no other structure of this formula, so none was compared.", "The gap in r²SCAN is typically 20 to 30% too narrow, by our tests."], "values": {"formation_energy_eV_per_atom": -1.469, "energy_above_hull_meV_per_atom": 38, "cohesive_energy_eV_per_atom": 4.73, "band_gap_eV": 2.16, "gap_is_direct": false, "least_direct_gap_eV": 2.2, "density_g_per_cm3": 3.41, "volume_Å3_per_atom": 22.68, "magnetic_order": "none", "dimensions_of_bonding": 3, "is_polar": false, "nearest_neighbours_Å": {"B–S": 1.81, "Mg–S": 2.57, "Ba–S": 3.25}, "neighbours": {"Ba": "9 S (3 at 3.25, 2 at 3.33 and 4 at 3.35 Å)", "Mg": "6 S (4 at 2.57 and 2 at 2.75 Å) [MgS₆ octahedron, angles 81 to 99°]", "B": "3 S (1 at 1.81 and 2 at 1.83 Å)", "S1": "1 B at 1.81 Å, 1 Mg at 2.75 Å and 3 Ba (1 at 3.25 and 2 at 3.35 Å)", "S2": "1 B at 1.83 Å, 1 Mg at 2.57 Å and 3 Ba (1 at 3.25, 1 at 3.33 and 1 at 3.35 Å)"}, "shortest_distances_of_other_pairs_Å": {"Ba–B": 3.67, "Ba–Mg": 3.99}, "lowest_mixture_of_other_formulas": [{"formula": "Ba7B4S13", "space_group": "C2/c", "share_of_atoms": 0.436, "formation_energy_eV_per_atom": -1.745, "structure_is_from": "the Materials Project"}, {"formula": "BaB2S4", "space_group": "Cc", "share_of_atoms": 0.382, "formation_energy_eV_per_atom": -1.154, "structure_is_from": "the Materials Project"}, {"formula": "MgS", "space_group": "Fm-3m", "share_of_atoms": 0.182, "formation_energy_eV_per_atom": -1.677, "structure_is_from": "the Materials Project"}], "energy_above_that_mixture_meV_per_atom": 38}, "structure": {"cell": {"a": 11.452, "b": 6.45, "c": 7.671, "beta": 118.28}, "sites": [["Ba", "4i", 0.2078, 0, 0.7048], ["Mg", "2a", 0, 0, 0], ["B", "4i", 0.4462, 0, 0.2342], ["S", "4i", 0.272, 0, 0.1652], ["S", "8j", 0.0383, 0.2572, 0.2775]], "relaxed_in": "r²SCAN", "before_relaxation": {"source": "a calculated one from the Alexandria database", "space_group": "C2/m", "cell": {"a": 11.526, "b": 6.459, "c": 7.766, "beta": 117.97}, "sites": [["Ba", "4i", 0.2065, 0, 0.7054], ["Mg", "2a", 0, 0, 0], ["B", "4i", 0.4474, 0, 0.232], ["S", "4i", 0.2739, 0, 0.1625], ["S", "8j", 0.0392, 0.2568, 0.2763]]}}, "notes_on_the_results": {"notes": ["Through its 9 S, Ba shares faces with 1 Ba and 1 Mg, edges with 4 Ba, 3 Mg and 3 B, and corners with 6 Ba and 3 B. Through its 6 S, Mg shares faces with 2 Ba, edges with 6 Ba, and corners with 6 B. Through its 3 S, B shares edges with 3 Ba, and corners with 3 Ba and 3 Mg.", "The formation energy is relative to bcc Ba, hcp Mg, α-rhombohedral B and orthorhombic S₈.", "No moments survive from a start with parallel spins.", "The band gap is indirect, from a point near k = (0.04, 0, −0.26) to a point near k = (0.37, 0, −0.18). At their nearest, the two edges' k-points lie 0.25 Å⁻¹ apart. The least direct gap lies at a point near k = (0.13, 0, −0.07). Here k is in the reciprocal axes of the conventional cell."]}, "run_times": {"relaxation_and_ground_state": ["The learned potential PET-MAD, first guess at the structure, which DFT may not use (11 atoms): 11 s on 4 vCPUs (AMD EPYC).", "r²SCAN single point, 2 runs (11 atoms): 11 s (36 k-points, spin-polarised) and 21 s (180 k-points) on 4 vCPUs (AMD EPYC).", "r²SCAN relaxation (11 atoms, 36 k-points, 5 steps): 12 s on 4 vCPUs (AMD EPYC).", "r²SCAN single point with band energies (11 atoms, 36 k-points, bands at 107 k-points): 8 s on 16 vCPUs (AMD EPYC).", "r²SCAN single point with band energies, 2 runs (11 atoms, 36 k-points): 12 s (bands at 39 k-points) and 15 s (bands at 22 k-points) on 4 vCPUs (AMD EPYC).", "Together these used 7.6 vCPU-minutes."]}}